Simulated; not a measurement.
{"formula": "Y2Rh2In3", "space_group": "C2/m", "property": "surface energy and work function", "of": {"face": "(0 1 0)", "termination": "Y2Rh2In3, with Y2Rh2In3 at 2.19 Å beneath it as cut"}, "method": {"name": "r²SCAN on a slab", "program": "dft", "known_error": "In our r²SCAN tests, work functions were 0.2 eV too low on average and up to 0.7 (37 faces of 16 crystals), and five elements' mean surface energies within 21% of measurement; compounds' are untested."}, "notes": ["The surface stress is rough: in our test on one face of a metal, it went from 0.8 to 1.9 N/m with the mesh and the thickness.", "The cut breaks 17.4 Y–In (3.29 to 3.49 Å), 11.6 Rh–In (2.72 to 2.91 Å), 5.8 Y–Rh (3.02 Å) and 2.9 In–In (3.10 Å) bonds per nm², for the two new faces together.", "The slab is bare and stoichiometric. A learned potential (PET-OMat) chose its cut and starting positions, from which r²SCAN relaxed it. A reconstruction may have been missed, and no other thickness was tried."], "values": {"surface_energy_J_per_m2": 1.31, "work_function_eV": 3.98, "tensile_surface_stress_averaged_over_directions_N_per_m": 1.6, "outer_atoms_move_out_from_slab_middle_A": {"In": 0.12, "Y": -0.12, "Rh": -0.22}}, "structure": {"cell": {"a": 10.06, "b": 4.388, "c": 7.36, "beta": 111.71}, "sites": [["Y", "4i", 0.3524, 0, 0.2108], ["Rh", "4i", 0.3581, 0, 0.8064], ["In", "2a", 0, 0, 0], ["In", "4i", 0.1327, 0, 0.449]], "relaxed_in": "r²SCAN", "starting_structure": "a calculated one from the Alexandria database", "slab": {"atoms": 35, "thickness_A": 11.0, "surface_cell": {"a": 7.36, "b": 10.06, "gamma": 68.3}}}, "ground_state": {"method": "r²SCAN", "program": "dft", "energy_above_hull_meV_per_atom": 24, "magnetic_order": "none"}, "run_times": {"this_property": ["The learned potential PET-OMat, first guess at the structure, which DFT may not use (7 atoms): 8 s on 4 vCPUs (AMD EPYC).", "The learned potential PET-OMat, screening and relaxations of candidate slabs, 3 runs (at most 112 atoms): from 31 s (1 face) to 2.8 min (14 faces) on 16 vCPUs (AMD EPYC), summing to 4.0 min.", "r²SCAN relaxation in a fixed cell, 5 runs (cell with vacuum): from 22 s (14 atoms, 81 k-points, 5 steps) to 2.3 min (28 atoms, 35 k-points, 5 steps) on 16 vCPUs, summing to 5.5 min.", "r²SCAN single point, 9 runs: from 25 s (14 atoms, 169 k-points, cell with vacuum) to 85 s (28 atoms, 70 k-points, cell with vacuum) on 16 vCPUs, summing to 6.7 min.", "Together these used 4.4 vCPU-hours.", "These runs were for 5 cuts of its faces together."]}}